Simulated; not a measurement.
{"formula": "MgZnTe2", "space_group": "R3m", "property": "piezoelectric response", "method": {"name": "r²SCAN+rVV10, from the Berry phases and stresses of strained cells, the Born charges and the vibrations at Γ, at 0 K, with the response to a field in r²SCAN", "program": "dft", "known_error": "In our tests of r²SCAN on three crystals like wurtzite, d₃₃ was 2 to 20% from the measured one, and a soft crystal's coefficients, or those whose electrons' and atoms' parts largely cancel, can be much further off."}, "notes": ["The coefficients are the independent ones of one domain, in Voigt's notation, with x along a and y in the plane of a and b. e is for a held strain, and d for a free crystal. Both change sign in the inverted crystal.", "The values leave out spin–orbit coupling.", "The remaining notes are on the crystal's structure and ground state.", "The gap in r²SCAN+rVV10 is typically 20 to 30% too narrow, by our tests.", "With spin–orbit coupling a gap in r²SCAN+rVV10 is usually too narrow, so it needn't be nearer the real one than the gap without."], "caution": "Some of these results are doubtful; see the notes after them.", "structure": {"cell": {"a": 4.413, "c": 21.85}, "sites": [["Mg", "3a", 0, 0, 0], ["Zn", "3a", 0, 0, 0.4994], ["Te", "3a", 0, 0, 0.1277], ["Te", "3a", 0, 0, 0.6202]], "relaxed_in": "r²SCAN+rVV10", "starting_structure": "a calculated one from the Alexandria database"}, "values": {"largest_longitudinal_e_C_per_m2": 0.06, "largest_longitudinal_d_pC_per_N": 1.3, "largest_shear_d_pC_per_N": 3.2, "size_of_hydrostatic_d_pC_per_N": 0.3, "largest_longitudinal_g_mV_m_per_N": 16.8, "largest_thickness_coupling_k2_percent": 0.1, "largest_shear_thickness_coupling_k2_percent": 0.2, "largest_clamped_film_e31f_C_per_m2": 0.07, "largest_harvesting_figure_GPa": 0.06, "e_C_per_m2": {"e15": -0.05, "e22": -0.02, "e31": -0.04, "e33": 0.04}, "d_pC_per_N": {"d15": -3.2, "d22": 0.0, "d31": -0.6, "d33": 0.9}, "elastic_constants_GPa": {"C11": 71.4, "C12": 31.3, "C13": 28.1, "C33": 80.4, "C44": 14.2, "C14": -5.7}}, "ground_state": {"method": "r²SCAN+rVV10", "program": "dft", "energy_above_hull_meV_per_atom": 24, "magnetic_order": "none"}, "notes_on_the_results": {"notes": ["The longitudinal e is largest in size along (x, y, z) = (0.00, 0.89, 0.46), at −0.06 C/m². Of that, +0.58 comes from the electrons with the atoms held, and −0.64 from the atoms' shifts, to which the vibration at 260 cm⁻¹ (84% Mg and 16% Te, by kinetic energy) gives −0.32.", "A plate's most nearly longitudinal thickness vibration has a coupling k² of up to 0.1%, with the plate's normal along (x, y, z) = (0.00, 0.88, 0.48). Along it, the static permittivity with the cell held is 8.9, and the stiffness against stretching is 74 GPa. A shear thickness vibration's k² is up to 0.2%, with the normal along (x, y, z) = (0.00, −1.00, 0.03). Its motion is along (x, y, z) = (0.00, −0.08, 1.00), with an e of 0.04 C/m² in size and a stiffness at zero field of 13.9 GPa. The static permittivity along that normal is 9.0.", "In a film that its substrate holds in the plane, the transverse coefficient e₃₁,f, which is the charge on its faces for a stretch in the plane, is up to 0.07 C/m² in size, with the film's normal along (x, y, z) = (0.00, −0.87, 0.50). With that normal, e₃₁,f is +0.07 C/m² for a stretch along (x, y, z) = (0.00, 0.50, 0.87), against −0.01 for one across that. Of the +0.07, −0.53 comes from the electrons with the atoms held, and +0.60 from the atoms' shifts. The harvesting figure e₃₁,f²/ε is up to 0.06 GPa, with the normal along (x, y, z) = (0.00, −0.87, 0.50), where the film's relative permittivity is 8.9.", "In size, the largest longitudinal d is 1.3 pC/N, along (x, y, z) = (0.00, 0.85, 0.52). The largest voltage coefficient g of a plate with electrodes on its faces, which is d over the free crystal's permittivity, both along its normal, is 16.8 mV m/N, along (x, y, z) = (0.00, 0.85, 0.52). The largest shear coefficient of any cut is 3.2 pC/N in size, with the field along any direction normal to c, and the shear in a plane that contains the field. The hydrostatic coefficient, which is the polarisation that an equal pressure on all sides gives, is 0.3 pC/N in size. For a field along the polar axis, in whichever sense gives the larger result, the least of the three principal strain coefficients is −0.6 pC/N. That is no further from zero than its error of 0.8 pC/N, so its sign isn't settled.", "No total e here reaches 0.1 C/m², and two programs' values can differ by 0.02 C/m², so e and the figures that follow from it are rough.", "The remaining notes are on the crystal's structure and ground state.", "Another structure of this formula, one from Alexandria in space group I-42d, lies 9 meV per atom below the crystal."]}, "run_times": {"this_property": ["r²SCAN+rVV10 finite-difference Γ-point phonons with their ground state (4 atoms, 108 k-points): 39 s on 4 vCPUs (AMD EPYC).", "r²SCAN DFPT permittivity and Born charges with their ground state (4 atoms, 108 k-points, 500-point k-mesh for the density and further k-points of its own for the field's response): 87 s on 4 vCPUs (AMD EPYC).", "r²SCAN+rVV10 single point with Berry-phase polarisation, 5 runs (4 atoms, 8×8×8 k-mesh): 15 to 28 s each on 4 vCPUs (AMD EPYC), summing to 2.0 min.", "Together these used 16 vCPU-minutes."]}}